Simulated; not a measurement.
{"formula": "Sc3FeAl3Sn2", "space_group": "P-62m", "property": "magnetic ground state among collinear orders", "method": {"name": "r²SCAN", "program": "dft", "known_error": "On metals of V to Ni other than oxides and halides in our tests, it told rightly whether a magnet has a net moment or is an antiferromagnet in 82 of 96, made strong magnets' net moments 14% too large on average, and gave moments to 13 of 22 that have no magnetic order. Its competing phases and elements may have used any of our builds. Put on one zero, their energies agreed within 0.13 meV per atom in nine of ten, but about one magnetic run in fifty ended in another state."}, "notes": ["The moments are spins alone, and a site's is that within a sphere whose radius is about 0.4 of its atom's shortest bond.", "The values with spin–orbit coupling rest on a further run, with no atom moved and the spins started along c. All the others leave it out.", "r²SCAN puts the magnetic metals Cr, Fe and Co too low in energy beside many of their compounds, so one that has been made can seem unstable, most of all where that element is among its competing phases.", "Plain r²SCAN's moments in the antiferromagnetic metals that we tested were about right where the measured ones are large, but 1 to 2 μB too high where those are about 2 μB or less. Plain r²SCAN also gives moments, small or large, to many metals that have no magnetic order."], "values": {"magnetic_order": "antiferromagnetic", "kind_of_order_is_decided_in_this_method": true, "net_moment_μB_per_formula_unit": 0.0, "site_moments_μB": {"Sc": [0.11, -0.11], "Fe": [1.52, -1.52]}, "with_spin_orbit": {"sizes_of_spin_moments_μB": {"Fe": 1.52}}, "without_it_on_the_same_k_points": {"sizes_of_spin_moments_μB": {"Fe": 1.53}}}, "structure": {"cell": {"a": 6.991, "c": 4.092}, "sites": [["Sc", "3f", 0.3812, 0, 0], ["Fe", "1a", 0, 0, 0], ["Al", "3g", 0.7799, 0, 0.5], ["Sn", "2d", "1/3", "2/3", 0.5]], "relaxed_in": "r²SCAN", "starting_structure": "a calculated one from the Alexandria database"}, "ground_state": {"method": "r²SCAN", "program": "dft", "energy_above_hull_meV_per_atom": 48}, "notes_on_the_results": {"notes": ["Spins are opposed in all of the Fe–Fe pairs at 4.09 Å. The spins form alternating (101) layers, 3.4 Å apart.", "This is the lowest state found from seven collinear starts. With the two compared states relaxed and with the full k-points, this state lies 46 meV per Fe below the state without moments."]}}